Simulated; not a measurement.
{"formula": "CuAg7", "space_group": "P4/mmm", "property": "relaxed structure and formation energy", "method": {"name": "r²SCAN", "program": "dft", "known_error": "On alloys and other crystals with few anions or none in our tests, it missed measured formation enthalpies by 0.05 eV per atom and volumes by 1.5% on average. Its competing phases and elements may have used any of our builds. Put on one zero, their energies agreed within 0.13 meV per atom in nine of ten, but about one magnetic run in fifty ended in another state."}, "notes": ["A learned potential took the relaxation's first steps, and DFT finished it. No distortion of lower symmetry was looked for, except any that an order of spins or orbitals brings, so the crystal may be unstable against one.", "The hull is built from a list of measured and predicted phases of these elements, in the same method. Most of those were relaxed by a learned potential and then loosely by DFT, which in a few left the potential's cell as it was.", "In our tests the cohesive energies of 22 transition metals missed by 0.4 eV per atom on average, and a compound carries its elements' errors in proportion.", "The states at the Fermi level are averaged over about 0.1 eV.", "A label such as Ag1 counts that element's sites, in the structure's order.", "The formation energy is relative to fcc Cu and fcc Ag.", "Our list of phases has no other structure of this formula, so none was compared."], "values": {"formation_energy_eV_per_atom": 0.032, "energy_above_hull_meV_per_atom": 32, "cohesive_energy_eV_per_atom": 2.97, "band_gap_eV": 0.0, "states_at_fermi_level_per_eV_per_atom": 0.26, "unenhanced_sommerfeld_coefficient_mJ_per_K2_per_mol_of_atoms": 0.62, "density_g_per_cm3": 10.26, "volume_Å3_per_atom": 16.56, "magnetic_order": "none", "dimensions_of_bonding": 3, "is_polar": false, "nearest_neighbours_Å": {"Cu–Ag": 2.69, "Ag–Ag": 2.88}, "neighbours": {"Cu": "8 Ag at 2.69 Å and 4 Cu at 2.88 Å [cuboctahedron]", "Ag1": "12 Ag (4 at 2.88 and 8 at 2.91 Å) [cuboctahedron]", "Ag2": "12 Ag (4 at 2.88 and 8 at 2.91 Å) [cuboctahedron]", "Ag3": "4 Cu at 2.69 Å and 8 Ag (4 at 2.88 and 4 at 2.91 Å) [cuboctahedron]", "Ag4": "12 Ag (4 at 2.88 and 8 at 2.91 Å) [cuboctahedron]"}, "lowest_mixture_of_other_formulas": [{"formula": "Ag", "share_of_atoms": 0.875}, {"formula": "Cu", "share_of_atoms": 0.125}], "energy_above_that_mixture_meV_per_atom": 32}, "structure": {"cell": {"a": 2.876, "c": 16.011}, "sites": [["Cu", "1a", 0, 0, 0], ["Ag", "1b", 0, 0, 0.5], ["Ag", "2g", 0, 0, 0.2399], ["Ag", "2h", 0.5, 0.5, 0.1096], ["Ag", "2h", 0.5, 0.5, 0.37]], "relaxed_in": "r²SCAN", "before_relaxation": {"source": "a calculated one from the Open Quantum Materials Database", "space_group": "P4/mmm", "cell": {"a": 2.909, "c": 16.214}, "sites": [["Cu", "1a", 0, 0, 0], ["Ag", "1b", 0, 0, 0.5], ["Ag", "2g", 0, 0, 0.2402], ["Ag", "2h", 0.5, 0.5, 0.1102], ["Ag", "2h", 0.5, 0.5, 0.3704]]}}, "notes_on_the_results": {"notes": ["The relaxed crystal is itself among the listed phases, one from OQMD.", "No lower state came from starting with parallel spins."]}, "run_times": {"relaxation_and_ground_state": ["The learned potential PET-MAD, first guess at the structure, which DFT may not use (8 atoms): 10 s on 4 vCPUs (Intel Xeon).", "r²SCAN single point, 5 runs (8 atoms): from 8 s (288 k-points, light settings) to 15 s (676 k-points) on 4 vCPUs (AMD EPYC), summing to 60 s.", "r²SCAN relaxation (8 atoms, 324 k-points, 7 steps): 19 s on 4 vCPUs (AMD EPYC).", "r²SCAN relaxation (8 atoms, 676 k-points, 4 steps): 13 s on 16 vCPUs (AMD EPYC).", "r²SCAN single point with band energies (8 atoms, 392 k-points, bands at 175 k-points): 22 s on 4 vCPUs (AMD EPYC).", "Together these used 11 vCPU-minutes."]}}